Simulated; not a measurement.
{"film": "amorphous In–Sn–Zn oxide (In:Sn:Zn = 3:1:2)", "defect": "an oxygen vacancy", "series": "Oxygen vacancies in amorphous In–Sn–Zn oxide (In:Sn:Zn = 3:1:2), from site to site", "method": "Plane-wave PAW DFT in our DFT code, at the one k-point (¼, ¼, ¼) and at the film's own fixed lattice. r²SCAN found the structures, with the middle of a smooth cutoff at 330 eV in the searches and then at 540 eV. HSE06, DD-PBE0 and HISS are single points at those structures, at 510 eV. DD-PBE0 has 1/ε∞ = 0.251 of exact exchange, by the film's calculated ε∞, and HISS is a double range-separated hybrid. An even number of electrons was relaxed without spin, and then tested for a lower magnetic state in r²SCAN, but in the hybrids only at saddles with a narrow gap. \"HSE06, relaxed\" is no single point, but has each structure converged again in HSE06. At each charge DFT relaxed starting structures about the site, and for a full shell that stayed there a learned potential proposed more. The lowest form at the site was taken, which needn't be the lowest in the cell. Where hops were searched, it then settled, step by step, into any lower minimum that it reaches with its electrons kept, either over less than 0.2 eV or, if that minimum is no hop away, by a way no higher than its lowest hop. Values are for the settled form unless they say otherwise. A vacancy lies at that O site of the perfect film which is left over when all O are matched to those by the least movement, so it can move while trapped electrons stay on some of the same metals. An ionised one often settles at another site, and its main level then includes that move. Annealing, which wasn't done, would let an ionised one find lower sites and the glass close up further about it, and so raise its levels. Where no other start held two electrons, some moved metals or an O by 1 to 3 Å to make room for them, and how fast such a form arises is unknown. A formation energy has the Fermi level at the conduction edge, counts O from ½O₂ and H from ½H₂ at rest, and has Kumagai and Oba's correction for a charge's images. A level (q/q′) is the Fermi level at which those charges tie. Levels are counted from the same method's conduction edge in the perfect cell, with its atoms at rest, so a negative one is in the gap and a positive one in the band. That edge is at Γ, from a 2×2×2 mesh. Electrons that spread over more than a quarter of the atoms are the band's, and give no value. Atoms' shares and charges, lengths and harmonic wavenumbers are r²SCAN's. A free energy adds the ideal gas and three modes for each atom that comes or goes, and no other change in the film's vibrations or edges. To see whether the glass itself had relaxed, each full shell's form was undone, with any missing O put back in the best of up to 25 holes. A form one hop away wasn't, and may include such a gain. It's the end of one of the lowest few hops, and others may end lower. A metal counts as bonded to O and to H within 2.65 and 2.45 Å for In, 2.6 and 2.35 Å for Sn and 2.5 and 2.25 Å for Zn. A bond to O is broken or made if it passes that by 0.15 Å on both sides. Coordinates are in Å from the O, the vacant site, the H or the middle of two H.", "film's_making": "The film is modelled by 6 cubic and periodic cells of 145 atoms, with no surface and no hydrogen of their own. They're fully oxidised (In at +3, Sn at +4, Zn at +2), so no cation dopes them, and they have no carriers. A learned potential cooled each from a melt, at 30 K/ps from 1,900 to 700 K, at no pressure. Its cations began mixed at random, and cells so small can't show whether they would separate. r²SCAN relaxed the cells to zero pressure, though a cube keeps a shear stress, mostly of 1 to 2 GPa, and aged them: it put a vacancy (neutral, and +2) or a proton at each O, or a hydride beside each metal atom, relaxed, undid that and relaxed again, and kept forms that were over 0.04 eV lower with no O–O or metal–metal bond. A wider search can still find lower ones. A sputtered or ALD film isn't made so, and its structure may differ.", "known_errors": "A random sample of defects was repeated, across some tens of amorphous oxides of In or Sn with various other cations. At the same structures, 34 r²SCAN levels differed in VASP by 0.03 eV, and 70 formation energies by 0.05 (root mean squares; 2 and 4% of the gap). From each method's conduction edge, 136 levels lay on average 0.53 eV higher in r²SCAN than in the RPA with G₀W₀'s edge, and 0.38 higher in HSE06 (20 and 14% of G₀W₀'s gap). DD-PBE0's and HISS's differed from the RPA's by 2 and 4% of it (root mean squares), though their gaps are 19 and 23% wider. None of those was a one-electron level, or that of a hydroxyl's own search. The following tests are of the same methods in amorphous In–Ga–Zn oxides, and not in this film. At 34 sites r²SCAN's search was repeated with twice the effort and another seed. Of their 60 forms, 49 kept their energy within 0.05 eV. Seven came out lower, by up to 0.4 eV (about 30% of r²SCAN's gap), and four higher, by up to 0.75. Forms in five compositions were relaxed again in cells eight times as large, in r²SCAN at the lower cutoff and with no new search. Some bare vacancies then gave their electrons to the band, and fell by 0.4 to 1.5 eV (30% of r²SCAN's gap or more), so the small cell can hold forms that a film wouldn't. They were all three neutral ones whose filled level lay within 0.3 eV of the conduction edge, three of 13 from there to 0.7, and seven of nine at +1 within 0.6, but none of 13 deeper forms. With electrons kept at the defect, 39 levels moved by 0.05 eV (root mean square; 4% of that gap), and 81 formation energies by 0.06, but 20 others, in which more than five atoms move over 0.5 Å, by 0.18 (15%). Where the ionised vacancy barely stays at its site, how far it settles depends on the search. ", "lab_check": "Nothing that this method gives for defects in this film has been checked against measurements. Against six measured amorphous oxides with Sn or Mg, HSE06's gaps were on average 31% too narrow, and HISS's and DD-PBE0's 12 and 15% off (root mean squares). What follows is of the same method in oxides of In, Ga and Zn alone. We found no measured thermodynamic level or formation energy of this defect in an amorphous film, so those and their trends with composition are unchecked. In crystalline ZnO, each method makes the vacancy deep, with no stable +1 charge, as is observed. Its filled level's depth there was 32% (1.0 eV) less than its absorption peak's energy in HSE06, which misses our bar of 0.8 eV, and 9 to 11% less in DD-PBE0 and HISS. With no bar set, 53 neutral vacancies' filled levels in amorphous InGaZnO₄ were compared with the mean optical depths of states in two sorts of transistor, which were put down to vacancies only by comparison with DFT. On average HSE06's were 17 and 31% too shallow, DD-PBE0's 36 and 13% too deep, and HISS's within 15%. HSE06's gap of amorphous InGaZnO₄ is 21% under measured ones, and DD-PBE0's and HISS's are 8 to 9% over.", "cell": {"atoms": "In30 Sn10 Zn20 O85", "side_Å": 12.26, "film's_density_g/cm³": 6.55}, "site": "cell 1, site 113 (InZn3), an O that was chosen at random, apart from its cell's others", "that_O_in_the_perfect_film": {"its_metals_(and_how_many_O_each_has)": "Zn at 1.89 Å (4 O), Zn at 1.92 Å (4 O), Zn at 1.95 Å (5 O), In at 2.26 Å (6 O)", "Bader_charge_e": -1.28, "electron's_potential_energy_over_the_mean_at_O_eV": 0.16, "atoms_within_3.5_Å_xyz": "O 0.00 0.00 0.00; Zn -1.66 0.74 0.53; Zn 1.81 0.17 0.60; Zn 0.21 0.29 -1.92; In 0.23 -2.24 0.15; O 0.26 -1.85 -2.01; O 2.26 -1.73 -0.07; O -0.21 -1.91 2.25; O -2.79 -0.01 -0.98; O 2.23 0.11 -2.03; O 1.42 0.12 2.69; O -1.71 2.73 0.38; O 0.65 2.37 -2.19; O -1.96 0.93 2.55; O 1.46 2.99 0.89"}, "cell's_gap_eV": {"r²SCAN": 1.01, "HSE06": 2.08, "DD-PBE0": 2.78, "HISS": 2.98, "HSE06, relaxed": 2.16}, "calculated_static_permittivity_in_the_correction": 14.7, "charges": [{"charge": "+2", "starting_structures": "29, of which 5 went to another place or bonding", "has_settled_at_another_O_site": {"its_metals_(and_how_many_O_each_has)": "Zn at 1.97 Å (4 O), In at 2.13 Å (6 O), Zn at 2.17 Å (4 O), In at 2.25 Å (5 O)", "Bader_charge_e": -1.3, "electron's_potential_energy_over_the_mean_at_O_eV": 0.1}, "from_the_chosen_site_Å": 5.38, "film's_change": {"furthest_move": "O by 2.99 Å", "move_over_0.5_Å": "4 O, 3 Zn and 1 In", "bonds_broken": "3 In–O and 3 Zn–O", "bonds_made": "2 In–O and 8 Zn–O"}, "atoms_within_3.5_Å_xyz": "O 1.19 -1.32 0.05; In 1.54 0.66 0.72; O 0.55 2.04 -0.62; Zn -1.44 1.70 0.07; In -1.51 -1.33 -1.33; O -1.53 0.72 -1.74; O -2.02 0.72 1.63; O -1.63 -2.42 0.38; In 0.28 1.31 -2.63; Zn 0.42 -2.61 1.33; O 0.67 1.47 2.54; O -0.37 -1.51 2.90; Zn -0.88 0.46 3.18; O 1.79 -0.02 -2.88; In 1.75 -2.22 -1.93; O -0.27 -2.50 -2.42", "formation_energy_eV": {"r²SCAN": 2.31, "HSE06": 2.5, "DD-PBE0": 3.13, "HISS": 3.68, "HSE06, relaxed": 2.58}, "of_which_the_images'_correction_in_r²SCAN_eV": 0.39, "formation_energy_at_the_chosen_site,_before_it_settles_eV": {"r²SCAN": 3.32, "HSE06": 3.55, "DD-PBE0": 4.19, "HISS": 4.84, "HSE06, relaxed": 3.6}}, {"charge": "+1", "starting_structures": "3, of which 2 gave electrons to the conduction band", "trapped_electrons": {"of_the_highest_filled_level": "Zn with 3 O has 16% (and gains 0.26 e), Zn with 4 O has 10% (and gains 0.14 e), Zn with 4 O has 10% (and gains 0.16 e)", "closest_of_those_metals": "Zn–Zn at 3.06 Å, against 3.11 in the perfect film"}, "film's_change": {"furthest_move": "In by 0.25 Å"}, "trapped_electrons'_Kohn–Sham_level_eV": {"r²SCAN": -0.17, "HSE06": -0.56, "DD-PBE0": -1.2, "HISS": -0.99, "HSE06, relaxed": -0.66}, "formation_energy_eV": {"r²SCAN": 3.79, "HSE06": 3.83, "DD-PBE0": 4.16, "HISS": 4.79, "HSE06, relaxed": 3.86}, "of_which_the_images'_correction_in_r²SCAN_eV": 0.12}, {"charge": "0", "starting_structures": "35, of which 2 gave electrons to the conduction band", "trapped_electrons": {"of_the_highest_filled_level": "Zn with 3 O has 16% (and gains 0.46 e), Zn with 4 O has 13% (and gains 0.40 e), Zn with 3 O has 12% (and gains 0.30 e)", "closest_of_those_metals": "Zn–Zn at 2.56 Å, against 3.11 in the perfect film"}, "film's_change": {"furthest_move": "Zn by 0.38 Å"}, "atoms_within_3.5_Å_xyz": "Zn -1.30 0.72 0.41; Zn 0.19 0.41 -1.64; Zn 1.60 0.23 0.58; In 0.22 -2.40 0.14; O 0.19 -1.80 -1.93; O 2.17 -1.68 -0.04; O -2.71 -0.04 -0.92; O -0.23 -1.89 2.16; O 2.15 0.13 -2.06; O 1.40 0.13 2.64; O -1.88 0.91 2.45; O -1.70 2.72 0.36; O 0.71 2.44 -2.21; O 1.46 3.00 0.90", "trapped_electrons'_Kohn–Sham_level_eV": {"r²SCAN": -0.44, "HSE06": -0.98, "DD-PBE0": -1.65, "HISS": -1.48, "HSE06, relaxed": -1.01}, "formation_energy_eV": {"r²SCAN": 3.75, "HSE06": 3.59, "DD-PBE0": 3.6, "HISS": 4.14, "HSE06, relaxed": 3.59}}], "level_(+2/0)_from_the_conduction_edge_eV": {"r²SCAN": 0.72, "HSE06": 0.55, "DD-PBE0": 0.24, "HISS": 0.23, "HSE06, relaxed": 0.5}, "stable_charge_at_the_conduction_edge,_before_any_hop": {"r²SCAN": "+2", "HSE06": "+2", "DD-PBE0": "+2", "HISS": "+2", "HSE06, relaxed": "+2"}, "those_methods_agree_on_it": true, "levels_with_every_charge_at_the_chosen_site_eV": {"(+2/0)": {"r²SCAN": 0.22, "HSE06": 0.02, "DD-PBE0": -0.29, "HISS": -0.35, "HSE06, relaxed": 0.0}, "(+2/+1)": {"r²SCAN": 0.47, "HSE06": 0.28, "DD-PBE0": -0.02, "HISS": -0.06, "HSE06, relaxed": 0.26}, "(+1/0)": {"r²SCAN": -0.04, "HSE06": -0.24, "DD-PBE0": -0.56, "HISS": -0.65, "HSE06, relaxed": -0.27}}, "correlation_energy_U_there,_the_second_electron's_level_less_the_first's_eV": {"r²SCAN": -0.51, "HSE06": -0.52, "DD-PBE0": -0.53, "HISS": -0.6, "HSE06, relaxed": -0.53}, "notes": ["At charge +1, in r²SCAN and HSE06, the highest filled level lies over the conduction edge or within 0.6 eV of it, so in a larger cell the band may take its electrons."], "note_on_the_runs": "A run of rough relaxations has up to four, with the time of all and the steps of the longest.", "run_times": ["rough r²SCAN relaxations of a search, in our DFT code, 31 runs (144 to 145 atoms): 50 to 1,007 s each on 4 vCPUs (AMD EPYC, Intel Xeon).", "relaxations with a learned potential, and not DFT, 2 runs (144 atoms): 6 to 7 s each on one shared H100.", "r²SCAN relaxation and single point, in our DFT code, 5 runs (144 to 145 atoms): 114 to 267 s each on 8 vCPUs (AMD EPYC, Intel Xeon).", "single points in HSE06, DD-PBE0, HISS, with the search for lower states, in our DFT code, 5 runs (144 to 145 atoms): 36 to 134 s each on one H100.", "HSE06 relaxation and single point, in our DFT code, 5 runs (144 to 145 atoms): 21 to 45 s each on one H100.", "the molecule O₂ in each method, in our DFT code (2 atoms): 559 s on 8 vCPUs (Intel Xeon).", "r²SCAN force constants by finite differences, in our DFT code (145 atoms): 412 s on 8 vCPUs (Intel Xeon).", "single points in r²SCAN, HSE06, DD-PBE0, HISS, with the search for lower states, in our DFT code (145 atoms): 95 s on one H100.", "single points in HSE06, with the search for lower states, in our DFT code (145 atoms): 32 s on one H100."]}